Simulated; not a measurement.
{"formula": "ScNiSn", "space_group": "Pnma", "property": "shifts of the vibrations at Γ with pressure", "method": {"name": "harmonic modes at Γ, from force constants by perturbation theory in r²SCAN, in cells with 2% less and more volume, with the shape and atoms relaxed", "program": "The DFT code, with our own scripts for the modes and their slopes", "known_error": "In our only test on a metal, Sb, the slope was nearly twice the measured one, while in 14 insulators without moments, half of 62 measured slopes, all under 10 cm⁻¹ per GPa, were met within 0.4."}, "notes": ["A Grüneisen parameter is −d ln ν/d ln V, and a slope is that times the frequency over the bulk modulus, both at zero pressure and 0 K.", "In our tests, two codes' Grüneisen parameters differed by up to 0.15 for lines above 170 cm⁻¹, and mostly by up to 0.4 for those from 90 to 150, and none under 90 was compared. For a line near 90 cm⁻¹ that pressure softens fast, they were −5.9 and −4.4.", "In our tests on 20 non-magnetic metals in r²SCAN, 1.5 times the k-points along each axis changed the highest line's Grüneisen parameter by 3% or less in 18, and by 10 and 14% in the other two.", "The k-points can move a metal's low modes far: in our tests a denser mesh raised one by half in one metal, and made a large imaginary one real in another.", "The values leave out spin–orbit coupling."], "caution": "Some of these results are doubtful; see the notes after them.", "structure": {"cell": {"a": 6.672, "b": 4.348, "c": 7.44}, "sites": [["Sc", "4c", 0.0118, 0.25, 0.2091], ["Ni", "4c", 0.2968, 0.25, 0.9187], ["Sn", "4c", 0.1991, 0.25, 0.589]], "relaxed_in": "r²SCAN", "starting_structure": "a measured one from the Crystallography Open Database"}, "values": {"highest_mode_slope_cm-1_per_GPa": 4.0, "highest_mode_gruneisen_parameter": 1.7, "least_gruneisen_parameter_of_modes_from_50_cm-1": 0.5, "modes": [{"frequency_cm-1": 58, "symmetry": "B1g", "allowed_in": "Raman", "gruneisen_parameter": 2.2, "slope_cm-1_per_GPa": 1.2, "kinetic_energy_and_motion": "Sn 55%, Ni 26%, Sc 19%"}, {"frequency_cm-1": 59, "symmetry": "Ag", "allowed_in": "Raman", "gruneisen_parameter": 0.9, "slope_cm-1_per_GPa": 0.5, "kinetic_energy_and_motion": "Sn 60%, Ni 26%"}, {"frequency_cm-1": 88, "symmetry": "Ag", "allowed_in": "Raman", "gruneisen_parameter": 1.8, "slope_cm-1_per_GPa": 1.5, "kinetic_energy_and_motion": "Sn 61%, Ni 36%"}, {"frequency_cm-1": 90, "symmetry": "B3g", "allowed_in": "Raman", "gruneisen_parameter": 1.9, "slope_cm-1_per_GPa": 1.6, "kinetic_energy_and_motion": "Sn 57%, Ni 43%"}, {"frequency_cm-1": 93, "symmetry": "B1u", "allowed_in": "infrared", "gruneisen_parameter": 0.5, "slope_cm-1_per_GPa": 0.5, "kinetic_energy_and_motion": "Sn 64%, Ni 33%"}, {"frequency_cm-1": 95, "symmetry": "Au", "allowed_in": "neither Raman nor infrared", "gruneisen_parameter": 1.3, "slope_cm-1_per_GPa": 1.1, "kinetic_energy_and_motion": "Sn 57%, Ni 42%"}, {"frequency_cm-1": 102, "symmetry": "B2g", "allowed_in": "Raman", "gruneisen_parameter": 1.8, "slope_cm-1_per_GPa": 1.7, "kinetic_energy_and_motion": "Sn 50%, Ni 39%"}, {"frequency_cm-1": 106, "symmetry": "B3u", "allowed_in": "infrared", "gruneisen_parameter": 2.4, "slope_cm-1_per_GPa": 2.4, "kinetic_energy_and_motion": "Ni 68%, Sn 23%"}, {"frequency_cm-1": 121, "symmetry": "B2g", "allowed_in": "Raman", "gruneisen_parameter": 1.6, "slope_cm-1_per_GPa": 1.8, "kinetic_energy_and_motion": "Sn 65%, Sc 22%"}, {"frequency_cm-1": 123, "symmetry": "B1u", "allowed_in": "infrared", "gruneisen_parameter": 1.8, "slope_cm-1_per_GPa": 2.1, "kinetic_energy_and_motion": "Ni 66%, Sn 29%"}, {"frequency_cm-1": 132, "symmetry": "Ag", "allowed_in": "Raman", "gruneisen_parameter": 1.5, "slope_cm-1_per_GPa": 1.9, "kinetic_energy_and_motion": "Ni 74%, Sc 15%"}, {"frequency_cm-1": 153, "symmetry": "B3u", "allowed_in": "infrared", "gruneisen_parameter": 1.4, "slope_cm-1_per_GPa": 2.1, "kinetic_energy_and_motion": "Sn 57%, Sc 32%"}, {"frequency_cm-1": 160, "symmetry": "B2g", "allowed_in": "Raman", "gruneisen_parameter": 1.9, "slope_cm-1_per_GPa": 2.9, "kinetic_energy_and_motion": "Ni 54%, Sn 46%"}, {"frequency_cm-1": 162, "symmetry": "Ag", "allowed_in": "Raman", "gruneisen_parameter": 2.2, "slope_cm-1_per_GPa": 3.3, "kinetic_energy_and_motion": "Sc 97%"}, {"frequency_cm-1": 177, "symmetry": "B3u", "allowed_in": "infrared", "gruneisen_parameter": 1.85, "slope_cm-1_per_GPa": 3.1, "kinetic_energy_and_motion": "Sc 67%, Sn 24%"}, {"frequency_cm-1": 181, "symmetry": "B3g", "allowed_in": "Raman", "gruneisen_parameter": 1.63, "slope_cm-1_per_GPa": 2.8, "kinetic_energy_and_motion": "Sc 97%"}, {"frequency_cm-1": 183, "symmetry": "B1u", "allowed_in": "infrared", "gruneisen_parameter": 2.37, "slope_cm-1_per_GPa": 4.1, "kinetic_energy_and_motion": "Sc 66%, Ni 28%"}, {"frequency_cm-1": 185, "symmetry": "Au", "allowed_in": "neither Raman nor infrared", "gruneisen_parameter": 1.55, "slope_cm-1_per_GPa": 2.7, "kinetic_energy_and_motion": "Sc 100%"}, {"frequency_cm-1": 187, "symmetry": "B2u", "allowed_in": "infrared", "gruneisen_parameter": 1.93, "slope_cm-1_per_GPa": 3.4, "kinetic_energy_and_motion": "Sc 64%, Ni 36%"}, {"frequency_cm-1": 193, "symmetry": "B1g", "allowed_in": "Raman", "gruneisen_parameter": 1.48, "slope_cm-1_per_GPa": 2.7, "kinetic_energy_and_motion": "Sc 57%, Ni 43%"}, {"frequency_cm-1": 193, "symmetry": "B2g", "allowed_in": "Raman", "gruneisen_parameter": 1.7, "slope_cm-1_per_GPa": 3.1, "kinetic_energy_and_motion": "Sc 85%"}, {"frequency_cm-1": 196, "symmetry": "B3u", "allowed_in": "infrared", "gruneisen_parameter": 1.87, "slope_cm-1_per_GPa": 3.4, "kinetic_energy_and_motion": "Sc 71%, Sn 27%"}, {"frequency_cm-1": 202, "symmetry": "B2g", "allowed_in": "Raman", "gruneisen_parameter": 1.84, "slope_cm-1_per_GPa": 3.5, "kinetic_energy_and_motion": "Ni 84%"}, {"frequency_cm-1": 206, "symmetry": "B3u", "allowed_in": "infrared", "gruneisen_parameter": 1.94, "slope_cm-1_per_GPa": 3.7, "kinetic_energy_and_motion": "Ni 84%"}, {"frequency_cm-1": 207, "symmetry": "Ag", "allowed_in": "Raman", "gruneisen_parameter": 1.93, "slope_cm-1_per_GPa": 3.8, "kinetic_energy_and_motion": "Sc 70%, Sn 27%"}, {"frequency_cm-1": 230, "symmetry": "B1u", "allowed_in": "infrared", "gruneisen_parameter": 1.83, "slope_cm-1_per_GPa": 4.0, "kinetic_energy_and_motion": "Ni 42%, Sn 40%, Sc 18%"}, {"frequency_cm-1": 232, "symmetry": "Ag", "allowed_in": "Raman", "gruneisen_parameter": 1.78, "slope_cm-1_per_GPa": 3.9, "kinetic_energy_and_motion": "Ni 60%, Sn 40%"}, {"frequency_cm-1": 236, "symmetry": "Au", "allowed_in": "neither Raman nor infrared", "gruneisen_parameter": 1.64, "slope_cm-1_per_GPa": 3.6, "kinetic_energy_and_motion": "Ni 57%, Sn 43%"}, {"frequency_cm-1": 238, "symmetry": "B3g", "allowed_in": "Raman", "gruneisen_parameter": 1.68, "slope_cm-1_per_GPa": 3.8, "kinetic_energy_and_motion": "Ni 55%, Sn 42%"}, {"frequency_cm-1": 238, "symmetry": "B2g", "allowed_in": "Raman", "gruneisen_parameter": 1.87, "slope_cm-1_per_GPa": 4.2, "kinetic_energy_and_motion": "Sc 76%, Sn 24%"}, {"frequency_cm-1": 239, "symmetry": "B1u", "allowed_in": "infrared", "gruneisen_parameter": 1.72, "slope_cm-1_per_GPa": 3.9, "kinetic_energy_and_motion": "Sc 88%"}, {"frequency_cm-1": 244, "symmetry": "B2u", "allowed_in": "infrared", "gruneisen_parameter": 1.44, "slope_cm-1_per_GPa": 3.3, "kinetic_energy_and_motion": "Sn 46%, Ni 38%, Sc 16%"}, {"frequency_cm-1": 250, "symmetry": "B1g", "allowed_in": "Raman", "gruneisen_parameter": 1.7, "slope_cm-1_per_GPa": 4.0, "kinetic_energy_and_motion": "Sn 45%, Ni 31%, Sc 24%"}], "bulk_modulus_GPa": 106, "percent_change_of_axes_for_1_percent_of_volume": {"a": 0.49, "b": 0.33, "c": 0.18}}, "ground_state": {"method": "r²SCAN", "program": "dft", "energy_above_hull_meV_per_atom": 0, "magnetic_order": "none"}, "notes_on_the_results": {"notes": ["If it's really a metal, free electrons largely hide the infrared lines.", "A separate calculation of its harmonic spectrum, by frozen waves, found no imaginary mode at its own wavevectors."]}, "run_times": {"this_property": ["r²SCAN relaxation in a fixed cell, 6 runs (12 atoms, 400 k-points): from 9 s (2 steps) to 46 s (4 steps) on 16 vCPUs, summing to 2.7 min.", "r²SCAN DFPT Γ-point phonons with their ground state, 3 runs (12 atoms, 400 k-points): 29 to 55 min each on 16 vCPUs (Intel Xeon), summing to 2.2 h.", "Together these used 35 vCPU-hours."]}}